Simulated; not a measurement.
{"formula": "TiO2", "space_group": "P4_2/mnm", "property": "a dopant's or impurity's charge states, levels and formation energy", "of": {"defect": "Zr on Ti's site"}, "series": ["Guests on Ti's site in TiO2 (P4_2/mnm)", "Zr on Ti's site in different crystals"], "results": {"r²SCAN": {"method": {"name": "r²SCAN supercell at one k-point, searched from several starting structures in PBEsol, corrected for its size, and set against HSE06's band edges, with the energies of the states that are stable or nearly so from a larger supercell of 192 atoms", "program": "VASP 6.6.1 for the supercells and the alignment of the band edges, and our DFT code for the host's permittivities, gap in HSE06 and competing phases, with our own scripts for the search, the relaxations and the size correction", "known_error": "As it's run here, against 33 measured levels of 4d and 5d metals on a site (21 in Si or Ge), this method was 0.18 eV off on average, or 14% of the gap (35% at worst), and mostly too high, where guessing mid-gap is 26% off. Any that it didn't find in the gap (5) count as at its edge. That passed our mark. The tests of the method as it's run here weren't blind: the calculation, and our rules for which values count, were refined after results on those cases had been seen, though nothing was fitted to them. Formation energies were checked only for 8 interstitial 3d metals in Si, and were 0.43 eV (16%) from measured ones on average, and mostly too low.", "formation_energies": "They are VASP's, all raised by 0.06 eV, which is our DFT code's difference from it on single points at a charge of 0, each with its own elements. That is because VASP's PAW files here are lighter."}, "values": {"host_band_gap_in_HSE06_eV": 3.38, "stable_charges": [0], "further_charges_may_be_stable": true, "transition_levels": [], "formation_energy_with_fermi_level_at_valence_band_top_eV": {"0": 0.61}, "formation_energy_with_fermi_level_in_mid_gap_eV": 0.61, "growth_for_these_energies": {"favours_the_defect": "most", "chemical_potentials_from_elements_at_0_K_eV": {"Zr": -3.89, "Ti": -2.55}, "in_equilibrium_with": ["solid ZrTiO₄ (structure from our own calculations)"]}}, "bader_charges": {"method": "Bader's partition of r²SCAN's density in our DFT code, on VASP's structures and spins, in units of e. They are usually much smaller than formal charges.", "by_the_cell's_charge": {"+2": {"guest": 2.7, "atom_that_it_replaces": 2.38, "nearest_neighbours": [{"element": "O", "count": 6, "mean_charge": -1.13, "in_the_perfect_crystal": -1.19}]}, "0": {"guest": 2.7, "atom_that_it_replaces": 2.38, "nearest_neighbours": [{"element": "O", "count": 6, "mean_charge": -1.23, "in_the_perfect_crystal": -1.19}]}}}, "second_code": {"method": "Our DFT code repeated the stable states in r²SCAN as single points on VASP's structures and spins, with its own PAW files and its own energies of the elements. It then searched each for a lower electronic state, with the spin free and the atoms held. The structures, the band edges, any change in a larger supercell and any hydrogen-like estimate are taken from the first calculation, so those aren't checked.", "formation_energy_from_the_elements_in_mid_gap": {"VASP_eV": -0.78, "dft_eV": -0.73, "difference_as_percent": 7.4}, "search_by_charge": {"+2": "It found no state more than 0.05 eV lower.", "0": "It found no state more than 0.05 eV lower."}}}, "HSE06": {"method": {"name": "HSE06 supercell at one k-point, with the atoms relaxed from where r²SCAN left them after a search in PBEsol, and corrected for its size, with r²SCAN's changes of energy in a larger supercell of 192 atoms", "program": "Our DFT code, after the semilocal runs in VASP 6.6.1, with our own scripts for the search, the relaxations and the size correction", "known_error": "As it's run here, against 33 measured levels of 4d and 5d metals on a site (21 in Si or Ge), this method was 0.12 eV off on average, or 10% of the gap (32% at worst), and mostly too high, where guessing mid-gap is 26% off. Any that it didn't find in the gap (6) count as at its edge. That passed our mark. The tests of the method as it's run here weren't blind: the calculation, and our rules for which values count, were refined after results on those cases had been seen, though nothing was fitted to them."}, "values": {"host_band_gap_eV": 3.42, "stable_charges": null, "transition_levels": null}}, "DD-RSH-CAM": {"method": {"name": "DD-RSH-CAM supercell at one k-point, with the atoms relaxed from where r²SCAN left them after a search in PBEsol, and corrected for its size, with r²SCAN's changes of energy in a larger supercell of 192 atoms", "program": "Our DFT code, after the semilocal runs in VASP 6.6.1, with our own scripts for the search, the relaxations and the size correction", "known_error": "As it's run here, against 31 measured levels of 4d and 5d metals on a site (21 in Si or Ge), this method was 0.17 eV off on average, or 13% of the gap (32% at worst), and mostly too high, where guessing mid-gap is 25% off. Any that it didn't find in the gap (6) count as at its edge. That passed our mark. It gave no value for 2 more. The tests of the method as it's run here weren't blind: the calculation, and our rules for which values count, were refined after results on those cases had been seen, though nothing was fitted to them."}, "values": {"host_band_gap_eV": 4.12, "stable_charges": null, "transition_levels": null}}}, "agreement": "This defect has settled charges or levels only in r²SCAN, so no other functional confirms them.", "formation_energy_from_the_elements_in_mid_gap": {"about": "The guest comes from its element at 0 K, and any atom that it replaces returns to its own, so no compound limits their chemical potentials. The Fermi level is in the middle of HSE06's gap, and each method has its own lowest charge there. The elements have r²SCAN's structures and magnetic orders in each method, but for weak moments and moves worth under 0.05 eV, and any change that r²SCAN found in a larger supercell is added in each. Unless it's noted otherwise, the r²SCAN and rev-vdW-DF2 values are VASP's, shifted by our DFT code's difference from it on single points in r²SCAN. The HSE06 value comes from the same code and supercells as its levels, with no dispersion forces. The rev-vdW-DF2 value comes from single points in VASP on r²SCAN's structures and spins, at each charge within 0.5 eV of the lowest in r²SCAN. HSE06's and rev-vdW-DF2's formation energies haven't been checked against measurements. HSE06's value rests on elemental Ti and Zr, and a hybrid is poorly suited to a metal with partly filled d bands.", "r²SCAN": {"program": "VASP, shifted towards our DFT code", "charge": 0, "energy_eV": -0.73}, "HSE06": {"program": "our DFT code", "charge": 0, "energy_eV": -0.8, "by_charge_with_fermi_level_at_valence_band_top_eV": {"0": -0.8}}, "rev-vdW-DF2": {"program": "VASP, shifted towards our DFT code", "charge": 0, "energy_eV": -0.63}, "agreement": {"on_the_sign": "they agree", "spread_eV": 0.17, "spread_as_percent_of_the_mean_size": 24}}, "explaining_quantities": {"about": "These are for the first supercell, and the charges that came out stable, except those whose energy is only an estimate. Each functional relaxes from the last one's structure, and stops once it's predicted to gain under 8 meV more (16 in r²SCAN, after its first step), so distances may be a few hundredths of an Å off its own minimum, or still the last one's. One k-point can split bonds that should be equal, by as much as 6% for a soft centre in a narrow gap, and so a splitting of that size doesn't show a real distortion. A guest's move off its site may be false too. Orbitals are Kohn–Sham ones at the supercell's one k-point, which misses the band edges, and count from that functional's own valence-band top with no correction for the cell's charge, so they aren't transition levels. The nearest atoms needn't all be bonded.", "host_band_edges_on_r²SCAN's_structure_with_the_mean_potentials_aligned": {"r²SCAN": {"valence_band_top_eV": 0.0, "conduction_band_bottom_eV": 2.19}, "HSE06": {"valence_band_top_eV": -0.63, "conduction_band_bottom_eV": 2.75}}, "r²SCAN": {"moments_and_shares": "within VASP's atomic spheres", "nearest_atoms_of_the_replaced_atom_Å": {"O": [1.95, 1.95, 1.95, 1.95, 1.98, 1.98]}, "by_charge": {"+2": {"is_settled": false, "nearest_atoms_Å": {"O": [1.98, 2.05, 2.05, 2.08, 2.09, 2.2]}, "guest_off_its_site_Å": 0.11, "largest_move_of_a_host_atom_Å": 0.99, "the_cell's_moment_μB": 0, "highest_filled_orbital": {"eV": -0.19, "percent_on_the_guest": 0}, "lowest_empty_orbital": {"eV": 2.44, "percent_on_the_guest": 0}}, "0": {"no_atom_moved_in_this_functional": true, "nearest_atoms_Å": {"O": [2.06, 2.06, 2.06, 2.06, 2.07, 2.07]}, "guest_off_its_site_Å": 0.02, "largest_move_of_a_host_atom_Å": 0.13, "the_cell's_moment_μB": 0, "highest_filled_orbital": {"eV": -0.15, "percent_on_the_guest": 0}, "lowest_empty_orbital": {"eV": 2.4, "percent_on_the_guest": 0}}}}, "HSE06": {"moments_and_shares": "Hirshfeld's and Voronoi's, in our DFT code", "nearest_atoms_of_the_replaced_atom_Å": {"O": [1.94, 1.94, 1.94, 1.94, 1.99, 1.99]}, "by_charge": {"+2": {"is_settled": false, "nearest_atoms_Å": {"O": [1.97, 2.04, 2.05, 2.09, 2.09, 2.2]}, "guest_off_its_site_Å": 0.11, "largest_move_of_a_host_atom_Å": 1.02, "the_cell's_moment_μB": 0, "highest_filled_orbital": {"eV": -0.21, "percent_on_the_guest": 0}, "lowest_empty_orbital": {"eV": 3.66, "percent_on_the_guest": 0}}, "0": {"is_settled": false, "nearest_atoms_Å": {"O": [2.06, 2.06, 2.07, 2.07, 2.07, 2.07]}, "guest_off_its_site_Å": 0.01, "largest_move_of_a_host_atom_Å": 0.13, "the_cell's_moment_μB": 0, "highest_filled_orbital": {"eV": -0.17, "percent_on_the_guest": 0}, "lowest_empty_orbital": {"eV": 3.6, "percent_on_the_guest": 0}}}}, "DD-RSH-CAM": {"moments_and_shares": "Hirshfeld's and Voronoi's, in our DFT code", "nearest_atoms_of_the_replaced_atom_Å": {"O": [1.94, 1.94, 1.94, 1.94, 1.99, 1.99]}, "by_charge": {"+2": {"is_settled": false, "nearest_atoms_Å": {"O": [1.97, 2.05, 2.06, 2.08, 2.09, 2.21]}, "guest_off_its_site_Å": 0.11, "largest_move_of_a_host_atom_Å": 1.03, "the_cell's_moment_μB": 0, "highest_filled_orbital": {"eV": -0.21, "percent_on_the_guest": 0}, "lowest_empty_orbital": {"eV": 4.35, "percent_on_the_guest": 0}}, "0": {"is_settled": false, "nearest_atoms_Å": {"O": [2.06, 2.06, 2.07, 2.07, 2.08, 2.08]}, "guest_off_its_site_Å": 0.01, "largest_move_of_a_host_atom_Å": 0.13, "the_cell's_moment_μB": 0, "highest_filled_orbital": {"eV": -0.17, "percent_on_the_guest": 0}, "lowest_empty_orbital": {"eV": 4.29, "percent_on_the_guest": 0}}}}}, "structure": {"host": {"relaxed_in": "r²SCAN", "relaxed_by": "our DFT code", "cell": {"a": 4.596, "c": 2.953}, "sites": [["Ti", "2a", 0, 0, 0], ["O", "4f", 0.3046, 0.3046, 0]], "starting_structure": "a measured one from the Crystallography Open Database"}, "defect_in_r²SCAN": {"supercell_vectors_Å": [[9.193, 0.0, -2.953], [0.0, 4.596, -8.859], [4.596, 9.193, 0.0]], "the_16_nearest_atoms_from_the_guest_by_charge_Å": {"+2, not settled": [["O", 0.85, -0.88, -1.56], ["O", 0.83, -0.82, 1.68], ["O", 1.37, 1.52, 0.09], ["O", -1.46, -1.48, 0.04], ["O", -0.95, 1.02, -1.56], ["O", -1.75, 0.9, 0.97], ["Ti", -0.1, 0.09, -2.97], ["O", -2.96, 1.26, 0.19], ["Ti", 0.09, -0.1, 3.27], ["O", 3.08, -1.3, 0.07], ["O", 1.3, -3.1, 0.09], ["Ti", 2.23, -2.3, -1.36], ["O", 1.39, 1.43, -2.88], ["O", -1.47, -1.35, -2.9], ["Ti", 2.29, -2.21, 1.56], ["O", 1.28, 1.47, 3.01]], "0": [["O", -1.45, -1.46, 0.0], ["O", 1.47, 1.44, 0.0], ["O", -0.92, 0.92, -1.6], ["O", -0.92, 0.92, 1.6], ["O", 0.94, -0.94, -1.59], ["O", 0.94, -0.93, 1.59], ["Ti", 0.02, -0.02, -3.02], ["Ti", 0.02, -0.01, 3.02], ["O", -1.37, 3.15, 0.0], ["O", -3.17, 1.37, 0.0], ["O", 1.4, -3.18, 0.0], ["O", 3.2, -1.39, 0.0], ["O", -1.4, -1.41, 2.95], ["O", 1.43, 1.39, -2.95], ["O", -1.39, -1.42, -2.96], ["O", 1.42, 1.4, 2.96]]}}}, "notes": {"on all the methods": ["Charges from +2 to −2 were calculated, in a supercell of 78 atoms whose images lie 9.7 Å apart. There, at one mean-value k-point, away from Γ, VASP relaxed 50 defect structures with PBEsol, and then, with r²SCAN, the best at each charge that the defect held. A relaxation stops, often at its first step in the second functional, once it is predicted to gain under 4 meV more in the first or 8 meV in the second (16 after its first step), and that gain is counted. One that runs out of steps may have up to 50 meV left. The size correction (after Kumagai and Oba) uses a static permittivity of over 200. Of the structures in PBEsol, 16 began from random distortions, at charges of +2 and 0, and twelve of these came to no usable end. Where PBEsol left other forms near the best there, the lowest few were relaxed in r²SCAN too. Next, one in PBEsol began from the best structure of a nearby charge. Last, at +2, ten in PBEsol began with two of the host's O atoms joined, which led to a lower state at a charge of +2. That stage, with its finds carried to nearby charges, lowered the first supercell's own state by 0.23 eV at +2.", "An electron that might trap itself beside it wasn't sought.", "This Zr has no valence electron left to give once the defect's charge is 0, so at +2 the further holes are on the host's atoms.", "Only the nearest neighbours are listed, so longer bonds may be left out.", "Every value leaves out spin–orbit coupling, which in r²SCAN hardly changes the host's gap.", "The host was relaxed with its symmetry kept. On a coarser k-mesh that both codes took, VASP's gap with the supercell's PAW files differs from our DFT code's in HSE06 by −0.077 eV (−2.3%), and in DD-RSH-CAM by −0.083 eV (−2.1%). The conduction-band bottom is set by our DFT code's gap, so depths below it from VASP's cells would change by as much against VASP's own.", "DD-RSH-CAM's share of exact exchange comes from the electronic permittivity in r²SCAN, and wasn't made self-consistent. Fitted to the screening in the random-phase approximation on r²SCAN's bands, its inverse range is 1.44 Å⁻¹.", "The search can still miss a lower structure. In 91 settled defects of a random sample, twelve further random starting structures at each charge that they held lowered the least energy at some Fermi level by over 0.1 eV in 11, in r²SCAN's first supercell. The median of those falls was 0.4 eV (17% of the gap), and the largest 1.9 eV. Counting unstable charges too, 27 of 424 states fell by over 0.1 eV. This record's values include no such further random structures.", "At a charge of +2, the search's last stage replaced its earlier state, for a gain of under 0.5 eV. That earlier state could still be the lower in a larger supercell or a hybrid.", "To scale any error here, 0.1 eV is 3% of this crystal's gap in HSE06. The tests and other runs of ours that the methods' notes cite mostly used earlier builds of the programs."], "on r²SCAN": ["Aligned by the mean electrostatic potential, HSE06's valence-band top lies 0.63 eV below r²SCAN's, and its conduction-band bottom 0.56 eV above r²SCAN's, whose gap is 2.19 eV with the supercell's settings. Unless it is said below, a deep level stays put while those edges move, so its depth changes by that edge's shift.", "With r²SCAN, VASP also relaxed the states that are stable or nearly so in a larger supercell, of 192 atoms whose images lie 13.0 Å apart, and corrected them likewise. That changed their energies by +0.08 eV at +2 and 0.00 eV at 0. The results include those changes, while the structures are the first cell's. Any other charge takes the change of the nearest one that was repeated. Counting from the valence-band top, the first cell alone gave (+2/0) unsettled at 0.14 eV.", "At a charge of 0, it has 6 O at 2.07 Å, where Ti had 6 O at 1.95 to 1.98 Å. At a charge of +2, it has 6 O at 1.98 to 2.20 Å, where Ti had 6 O at 1.95 to 1.98 Å, and one O atom has moved 1.0 Å off its site, and two O have formed a bond of 1.48 Å.", "Where Zr has a partly filled d or f shell, its levels are less sure, since r²SCAN misplaces such a shell.", "These further numbers aren't settled. With a calculated band mass of 0.9 free-electron masses, a hydrogen-like model would bind the electron at a charge of +1 by under 0.01 eV.", "At a charge of +2, but for the move of the valence-band top to HSE06's, holes are bound hardly more deeply than in the perfect crystal, if at all, and may lie on the host. So that charge isn't counted. Whether a charge more positive than 0 is stable isn't known, since that turns on an energy that this method can't give.", "These numbers aren't settled, and are only for information. With the Fermi level at the valence-band top, the formation energy came out at 0.42 eV at a charge of +2. Counted from the valence-band top, the runs put the level (+2/0) at 0.10 eV.", "O₂ is taken as no richer than at 1000 K and 1 bar, and all else is at 0 K.", "In such a compound of Ti, HSE06's gap may be too wide as well as too narrow, and the levels' depths err with it. The edges' error also passes into the formation energies of charged states, and of those with a shallow or localised carrier.", "The chemical potentials rest on energies at 0 K in r²SCAN, by our DFT code, of the elements, the host and any competing phases, each relaxed within its symmetry and searched for lower magnetic states in small cells. Those phases were picked from lists of known and predicted crystals by earlier calculations and learned potentials' estimates, so one may have been missed. Unmeasured cells that seem to be only the host with a little of the guest weren't counted.", "The formation energy depends only on the difference between the two chemical potentials, and other pairs may give the same.", "The potentials depend on a compound of which our lists have no measured structure. If it isn't really so stable, the defect would usually cost less."], "on HSE06": ["Our DFT code then relaxed the perfect cell and two of the defect's structures in HSE06, on the same lattice. The perfect cell's atoms moved by up to 0.02 Å, which gained 0.06 eV, and the defect's structures were given the same moves beforehand. The valence-band top and the gap of 3.42 eV are HSE06's by our DFT code for the crystal's own cell, whose atoms were relaxed likewise, but on a k-mesh and with its symmetry kept. That widened the gap by 0.04 eV.", "The study in r²SCAN has these doubts. At a charge of +2, but for the move of the valence-band top to HSE06's, holes are bound hardly more deeply than in the perfect crystal, if at all, and may lie on the host. So that charge isn't counted. Whether a charge more positive than 0 is stable isn't known, since that turns on an energy that this method can't give. The hybrid started only from its structures, so a level beside a charge of +2 isn't settled here either.", "At a charge of +2, some of the holes are in a bond between the host's own O atoms. In HSE06 the lowest such bond that we found in the perfect crystal, calculated likewise, has its own level (+2/0) 0.47 eV above the valence-band top. The defect's state in HSE06 lies 0.12 eV higher than it would with such holes in such bonds far away, so they are taken as the host's, and that method counts no charge from +2 up. Whether a charge more positive than 0 is stable isn't known.", "At each structure's end our DFT code searched for a lower electronic state, with the net spin free. The atoms were held in that search, so it can miss a state that is lower only once they have moved. For the states that count it found none more than 0.03 eV lower.", "With r²SCAN, VASP also relaxed the states that are stable or nearly so in a larger supercell, of 192 atoms whose images lie 13.0 Å apart, and corrected them likewise. That changed their energies by +0.08 eV at +2 and 0.00 eV at 0. HSE06 wasn't run in that cell, and its energies at those charges are given the same changes. Any other charge takes the change of the nearest one that was repeated.", "As the Fermi level rises through the gap, the defect's charge seems to go from +2 to 0. (+2/0) isn't settled: at a charge of +1, its electron might trap itself in so polar a crystal, and no distortion that would trap it was calculated. Whatever that state's energy, the charges +2 and 0 cross 0.41 eV above the valence-band top and 3.01 eV below the conduction-band bottom. The charge of 0 may not be stable at all, since the state at a charge of +1 may lie lower. No negative state was found to be stable in the gap.", "Counting from the valence-band top, the study from r²SCAN's energies, in HSE06's gap of 3.38 eV on r²SCAN's structure, has (+2/0) unsettled at 0.09 eV. Not all of that study's levels are settled.", "At a charge of 0, it has 6 O at 2.07 Å, where Ti had 6 O at 1.94 to 1.99 Å. At a charge of +2, it has 6 O at 1.97 to 2.20 Å, where Ti had 6 O at 1.94 to 1.99 Å, and one O atom has moved 1.0 Å off its site, and two O have formed a bond of 1.44 Å.", "The defect's own relaxation in HSE06 gained 0.10 eV at +2 and 0.01 eV at 0.", "Where Zr has a partly filled d or f shell, its levels are less sure, since its starting structures and spins come from semilocal functionals, and a hybrid too can misplace such a shell.", "In such a compound of Ti, HSE06's gap may be too wide as well as too narrow, and the levels' depths err with it."], "on DD-RSH-CAM": ["Our DFT code then relaxed the perfect cell and two of the defect's structures in DD-RSH-CAM, on the same lattice. The perfect cell's atoms moved by up to 0.02 Å, which gained 0.12 eV, and the defect's structures were given the same moves beforehand. The valence-band top and the gap of 4.12 eV are DD-RSH-CAM's by our DFT code for the crystal's own cell, whose atoms were relaxed likewise, but on a k-mesh and with its symmetry kept. That widened the gap by 0.07 eV. DD-RSH-CAM's share of exact exchange falls from 100% at short range to 14% at long range, which is the inverse of the crystal's electronic permittivity, and is half way between at 0.3 Å. Where a band edge is made of d levels whose shell isn't full, DD-RSH-CAM's gap can be far too wide: by 1 to 3 eV in the monoxides from MnO to NiO (Liu et al., 2020, J. Phys.: Condens. Matter 32, 015502). In our tests it is 0.7 eV too wide in TiO₂, whose shell is empty, and in LiCoO₂, whose cobalt has no moment, it is 6.5 eV where HSE06 gives 4.2.", "The study in r²SCAN has these doubts. At a charge of +2, but for the move of the valence-band top to HSE06's, holes are bound hardly more deeply than in the perfect crystal, if at all, and may lie on the host. So that charge isn't counted. Whether a charge more positive than 0 is stable isn't known, since that turns on an energy that this method can't give. The hybrid started only from its structures, so a level beside a charge of +2 isn't settled here either.", "At a charge of +2, some of the holes are in a bond between the host's own O atoms. In DD-RSH-CAM the lowest such bond that we found in the perfect crystal, calculated likewise, has its own level (+2/0) 0.80 eV above the valence-band top. The defect's state in DD-RSH-CAM lies 0.11 eV higher than it would with such holes in such bonds far away, so they are taken as the host's, and that method counts no charge from +2 up. Whether a charge more positive than 0 is stable isn't known.", "At each structure's end our DFT code searched for a lower electronic state, with the net spin free. The atoms were held in that search, so it can miss a state that is lower only once they have moved. For the states that count it found none more than 0.03 eV lower.", "With r²SCAN, VASP also relaxed the states that are stable or nearly so in a larger supercell, of 192 atoms whose images lie 13.0 Å apart, and corrected them likewise. That changed their energies by +0.08 eV at +2 and 0.00 eV at 0. DD-RSH-CAM wasn't run in that cell, and its energies at those charges are given the same changes. Any other charge takes the change of the nearest one that was repeated.", "As the Fermi level rises through the gap, the defect's charge seems to go from +2 to 0. (+2/0) isn't settled: at a charge of +1, its electron might trap itself in so polar a crystal, and no distortion that would trap it was calculated. Whatever that state's energy, the charges +2 and 0 cross 0.75 eV above the valence-band top and 3.37 eV below the conduction-band bottom. The charge of 0 may not be stable at all, since the state at a charge of +1 may lie lower. No negative state was found to be stable in the gap.", "Counting from the valence-band top, the study from r²SCAN's energies, in HSE06's gap of 3.4 eV, has (+2/0) unsettled at 0.09 eV. Not all of that study's levels are settled.", "At a charge of 0, it has 6 O at 2.07 Å, where Ti had 6 O at 1.94 to 2.00 Å. At a charge of +2, it has 6 O at 1.97 to 2.21 Å, where Ti had 6 O at 1.94 to 2.00 Å, and one O atom has moved 1.0 Å off its site, and two O have formed a bond of 1.43 Å.", "The defect's own relaxation in DD-RSH-CAM gained 0.12 eV at +2 and 0.01 eV at 0.", "Where Zr has a partly filled d or f shell, its levels are less sure, since its starting structures and spins come from semilocal functionals, and a hybrid too can misplace such a shell."]}, "run_times": ["HSE06 single point, with a search for lower states, in our DFT code (78 atoms): 280 s on 8 vCPUs (AMD EPYC).", "HSE06 relaxation, with a search for lower states, in our DFT code, 2 runs (78 atoms): 139 to 917 s each on 8 vCPUs (AMD EPYC, Intel Xeon).", "HSE06 band edges of the host in our DFT code (6 atoms): 11 s on 16 vCPUs (AMD EPYC).", "HSE06 relaxation of the host's own cell in our DFT code (6 atoms): 34 s on 8 vCPUs (Intel Xeon).", "HSE06 band edges of the host in our DFT code (6 atoms): 11 s on 8 vCPUs (AMD EPYC).", "HSE06 relaxation, with a search for lower states, in our DFT code (78 atoms): 17 s on one H200.", "DD-RSH-CAM single point, with a search for lower states, in our DFT code (78 atoms): 417 s on 8 vCPUs (AMD EPYC).", "DD-RSH-CAM relaxation, with a search for lower states, in our DFT code, 2 runs (78 atoms): 310 to 2,883 s each on 8 vCPUs (AMD EPYC, Intel Xeon).", "DD-RSH-CAM band edges of the host in our DFT code (6 atoms): 13 s on 16 vCPUs (AMD EPYC).", "DD-RSH-CAM relaxation of the host's own cell in our DFT code (6 atoms): 21 s on 8 vCPUs (AMD EPYC).", "DD-RSH-CAM band edges of the host in our DFT code (6 atoms): 43 s on 8 vCPUs (Intel Xeon).", "DD-RSH-CAM relaxation, with a search for lower states, in our DFT code (78 atoms): 32 s on one H200.", "HSE06 single point of a reference in our DFT code, 2 runs (2 atoms): 37 to 41 s each on 8 vCPUs (AMD EPYC).", "r²SCAN single point, with a search for lower states, in our DFT code, 3 runs (78 atoms): 44 to 67 s each on 8 vCPUs (AMD EPYC, Intel Xeon).", "r²SCAN single point of a reference in our DFT code, 2 runs (2 atoms): 6 to 8 s each on 8 vCPUs (AMD EPYC)."]}